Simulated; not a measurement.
{"material": "amorphous Zr₅₃Ta₃₅Y₁₂ oxide", "family": "amorphous high-κ oxides", "design": {"base": "Zr", "second": "Y", "second_percent": 12, "third": "Ta", "third_percent": 35, "fourth": null, "fourth_percent": 0, "nitrogen": 0}, "nominal_atomic_percent": {"O": 67.9, "Ta": 11.24, "Y": 3.85, "Zr": 17.01}, "method": "One cell of this glass, which learned potentials quenched from the melt and DFT then relaxed. One cell's values scatter about the glass's. Springs kept the hot anions from pairing. So fast a quench leaves more disorder than a real glass has, and the composition may really crystallise or unmix. VASP then calculated the cells in r²SCAN+rVV10 at one k-point, without spin. A cell counts as relaxed if no force is over 0.15 eV/Å. A learned potential proposes how the ions follow a strain or a field, and directions in which it slides are pinned. That can leave one cell's modulus a fifth too high. The moduli are Voigt's averages, an upper bound. Neighbours are counted within 1.32 times the cation's usual distance to its three nearest anions, and their means are over the cations. The mean bond length averages each kind of bond's median. The formation energy is from the elements' crystals and molecules, whose runs had their own cutoff and k-meshes, with no correction. The electrons' responses are plain r²SCAN's. The spectrum is of independent electrons on a finer mesh, with the empty bands raised by HSE06's shift. Tauc's line is fitted where α is 30,000 to 200,000 per cm, and no gap is given where it ends well below the cells' lowest transitions. The index is at 633 nm, from ε∞ in a finite field, with that spectrum's dispersion.", "check_against_measurements": {"summary": "Against measurements on dense films and bulk glasses of oxides and oxynitrides, this method's mean error, and its root-mean-square error in a change, were: density 1% low and 5% (45 cases); Young's modulus 18% low and 21% (29 cases); index 1% high and 3% (34 cases); dielectric constant κ 3% low and 37% (76 cases); Tauc gap 13% low and 23% (31 cases, and 1 with no value). Over amorphous materials of all sorts, they were 1% high and 2% for 50 bond lengths, and 1% high and 13% for 53 coordination numbers. No formation energy or thermal conductivity was compared.", "properties": {"density": {"bar": "met", "least_change_taken_as_resolved": "12%"}, "Young's modulus": {"bar": "missed, with an error in a change of 21% (23% among films), against a bar of 11% and 64% for predicting no change", "least_change_taken_as_resolved": "26%"}, "refractive index": {"bar": "missed, with an error in a change of 4.1% among films, against a bar of 3.5% and 19% for predicting no change", "least_change_taken_as_resolved": "7%"}, "dielectric constant κ": {"bar": "missed, with an error in a change of 37% (45% among films), against a bar of 15% and 90% for predicting no change", "least_change_taken_as_resolved": "57%"}, "Tauc gap": {"bar": "missed, with an error in a change of 23%, against a bar of 9% and 39% for predicting no change", "least_change_taken_as_resolved": "26%"}, "mean bond length": {"bar": "missed, with an error in a change of 2.7% among films, against a bar of 2% and 22% for predicting no change", "least_change_taken_as_resolved": "4%"}, "mean coordination number": {"bar": "missed, with an error in a change of 13% (15% among films), against a bar of 10% and 69% for predicting no change", "least_change_taken_as_resolved": "17%"}}}, "known_limit": "In the comparison with measurements, five of nine films with much La or Zr had a calculated κ of 1.6 to 1.8 times the measured one, though two of LaLuO₃ had a third too little. So a rise in κ that comes from adding either may not be real.", "atoms_in_the_cell": {"O": 66, "Ta": 11, "Y": 3, "Zr": 17}, "density_g_per_cm3": 6.4, "youngs_modulus_gpa": 105.147, "mean_coordination": 6.258, "mean_bond_length_angstrom": 2.097, "formation_energy_ev_per_atom": -3.441, "static_dielectric_constant": 22.114, "refractive_index": 2.128, "tauc_gap_ev": 4.987, "bulk_modulus_gpa": 81.105, "shear_modulus_gpa": 40.947, "electronic_dielectric_constant": 4.367, "hse06_gap_between_levels_at_gamma_ev": 4.828, "failures": [], "structure_from_the_learned_potential": {"cubic_cell_side_angstrom": 10.831, "positions_angstrom": {"O": [[9.908, 1.164, 4.891], [8.429, 3.161, 6.973], [4.376, 5.712, 3.269], [7.171, 2.268, 4.695], [6.447, 10.596, 10.664], [5.193, 3.876, 5.183], [2.373, 3.649, 3.871], [0.547, 9.48, 3.41], [1.851, 7.111, 3.996], [4.73, 6.514, 8.505], [0.823, 3.385, 6.241], [4.871, 3.672, 10.316], [7.282, 0.594, 6.479], [2.024, 1.193, 6.307], [5.496, 1.226, 1.625], [6.114, 3.672, 2.604], [10.596, 0.839, 1.854], [6.863, 9.555, 8.429], [2.778, 4.85, 0.974], [0.969, 8.387, 6.089], [9.214, 9.663, 5.983], [8.219, 9.428, 3.339], [8.236, 5.057, 3.978], [2.581, 10.34, 1.847], [8.795, 4.379, 1.187], [9.925, 7.454, 4.03], [2.238, 2.387, 0.943], [1.314, 6.172, 7.072], [3.147, 4.403, 6.791], [4.052, 1.675, 4.092], [4.402, 8.606, 3.382], [8.044, 1.171, 2.508], [1.407, 9.959, 7.919], [8.998, 6.956, 1.696], [2.105, 7.948, 9.417], [9.351, 0.765, 8.421], [7.998, 4.61, 9.338], [10.677, 6.77, 9.816], [3.908, 9.83, 7.273], [9.448, 6.568, 6.566], [6.418, 6.058, 5.619], [1.089, 0.116, 10.185], [2.993, 7.442, 1.603], [2.083, 2.754, 8.749], [6.817, 1.965, 8.667], [6.555, 6.832, 3.13], [0.168, 5.154, 4.335], [2.192, 5.074, 9.51], [3.929, 7.557, 6.039], [0.55, 8.551, 0.759], [7.737, 2.303, 0.123], [7.445, 6.943, 9.426], [4.454, 1.787, 6.958], [6.57, 8.967, 5.724], [6.146, 8.528, 1.133], [9.3, 8.864, 8.866], [2.716, 9.884, 4.692], [3.839, 1.363, 9.842], [6.073, 0.0, 3.828], [0.568, 5.781, 1.764], [5.868, 4.339, 7.769], [10.046, 3.301, 2.908], [8.66, 9.644, 0.755], [10.244, 2.488, 10.635], [10.372, 4.346, 8.465], [5.318, 6.105, 0.522]], "Ta": [[0.225, 6.756, 5.414], [5.701, 1.944, 3.384], [8.352, 10.288, 7.58], [6.201, 5.056, 3.903], [1.407, 0.721, 1.047], [9.611, 5.35, 2.521], [3.004, 3.459, 10.391], [5.007, 7.199, 1.967], [2.373, 8.871, 3.146], [9.238, 2.397, 1.392], [1.318, 4.33, 7.756]], "Y": [[7.911, 7.569, 4.933], [0.633, 10.505, 5.533], [9.7, 3.326, 5.139]], "Zr": [[9.233, 6.119, 8.658], [7.445, 8.807, 10.159], [2.272, 5.309, 2.982], [3.05, 2.766, 5.524], [8.149, 0.279, 4.616], [8.826, 2.729, 9.075], [0.364, 9.113, 9.621], [6.039, 5.379, 9.559], [4.737, 5.681, 6.708], [5.818, 1.623, 10.364], [1.647, 6.535, 0.105], [9.838, 8.703, 2.184], [4.752, 9.371, 5.344], [6.866, 10.375, 1.862], [6.452, 2.626, 6.737], [3.031, 0.73, 8.016], [2.548, 8.237, 7.436]]}}, "structure_relaxed_by_dft": {"cubic_cell_side_angstrom": 10.807, "positions_angstrom": {"O": [[9.915, 1.176, 4.907], [8.417, 3.124, 6.981], [4.367, 5.702, 3.257], [7.214, 2.271, 4.708], [6.393, 10.604, 10.68], [5.18, 3.704, 5.039], [2.418, 3.61, 3.835], [0.55, 9.46, 3.411], [1.862, 7.088, 3.989], [4.671, 6.522, 8.462], [0.818, 3.394, 6.203], [4.877, 3.697, 10.306], [7.231, 0.566, 6.471], [1.99, 1.185, 6.343], [5.485, 1.258, 1.704], [6.142, 3.639, 2.563], [10.575, 0.776, 1.793], [6.795, 9.542, 8.455], [2.789, 4.856, 0.964], [0.959, 8.351, 6.053], [9.18, 9.62, 5.959], [8.177, 9.394, 3.351], [8.232, 5.065, 3.942], [2.606, 10.325, 1.858], [8.811, 4.364, 1.159], [9.907, 7.42, 3.997], [2.194, 2.399, 0.961], [1.35, 6.151, 7.015], [3.16, 4.374, 6.753], [3.987, 1.522, 4.135], [4.418, 8.633, 3.378], [8.076, 1.147, 2.528], [1.361, 9.916, 7.854], [8.971, 6.961, 1.661], [2.116, 7.957, 9.379], [9.286, 0.716, 8.427], [7.967, 4.606, 9.304], [10.685, 6.778, 9.775], [3.895, 9.834, 7.271], [9.435, 6.511, 6.527], [6.396, 5.954, 5.583], [1.215, 0.109, 10.087], [2.978, 7.452, 1.614], [2.071, 2.748, 8.718], [6.778, 1.979, 8.681], [6.547, 6.809, 3.096], [0.203, 5.138, 4.248], [2.204, 5.059, 9.468], [3.94, 7.57, 5.995], [0.539, 8.603, 0.739], [7.739, 2.294, 0.143], [7.402, 6.937, 9.394], [4.419, 1.786, 6.99], [6.54, 8.87, 5.787], [6.11, 8.544, 1.151], [9.248, 8.787, 8.815], [2.703, 9.83, 4.736], [3.81, 1.421, 9.885], [6.078, 0.033, 3.899], [0.577, 5.792, 1.715], [5.84, 4.351, 7.707], [10.042, 3.285, 2.899], [8.604, 9.648, 0.762], [10.251, 2.462, 10.593], [10.353, 4.361, 8.448], [5.296, 6.145, 0.497]], "Ta": [[0.249, 6.729, 5.384], [5.649, 1.983, 3.491], [8.293, 10.216, 7.569], [6.196, 5.031, 3.849], [1.434, 0.695, 1.007], [9.615, 5.356, 2.494], [3.002, 3.442, 10.375], [4.98, 7.208, 1.971], [2.375, 8.859, 3.157], [9.246, 2.37, 1.391], [1.317, 4.319, 7.736]], "Y": [[7.892, 7.519, 4.914], [0.623, 10.475, 5.556], [9.657, 3.331, 5.125]], "Zr": [[9.199, 6.144, 8.641], [7.369, 8.791, 10.183], [2.252, 5.278, 2.962], [3.028, 2.718, 5.507], [8.167, 0.28, 4.616], [8.804, 2.723, 9.06], [0.357, 9.098, 9.557], [6.011, 5.375, 9.521], [4.69, 5.705, 6.669], [5.805, 1.666, 10.409], [1.675, 6.535, 0.075], [9.811, 8.71, 2.172], [4.78, 9.458, 5.336], [6.822, 10.385, 1.898], [6.423, 2.604, 6.755], [2.967, 0.733, 8.058], [2.566, 8.223, 7.389]]}}, "run_times": ["melt and quench on the learned potential PET-MAD-S 1.6 (with VASP's single points, to correct its pressure), 6 runs (96 to 103 atoms): 3,296 to 4,362 s each on 4 vCPUs (Intel Xeon).", "r²SCAN+rVV10 relaxation in VASP, 6 runs (96 to 103 atoms): 351 to 784 s each on 16 vCPUs (AMD EPYC, Intel Xeon).", "r²SCAN response to a field in VASP, 4 runs (96 to 103 atoms): 1,296 to 3,291 s each on 16 vCPUs (AMD EPYC, Intel Xeon).", "r²SCAN+rVV10 force constants in VASP, 4 runs (96 to 103 atoms): 428 to 856 s each on 16 vCPUs (AMD EPYC, Intel Xeon).", "r²SCAN+rVV10 elastic constants in VASP, 6 runs (96 to 103 atoms): 722 to 1,225 s each on 16 vCPUs (AMD EPYC, Intel Xeon).", "HSE06 levels in VASP, 4 runs (96 to 103 atoms): 195 to 379 s each on 16 vCPUs (AMD EPYC, Intel Xeon).", "r²SCAN optical spectrum in VASP, 4 runs (96 to 103 atoms): 574 to 1,093 s each on 16 vCPUs (AMD EPYC, Intel Xeon)."]}